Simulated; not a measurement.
{"material": "amorphous SiO₂/largely crystalline HfO₂ with an oxide layer of Pm", "family": "dipole layers between amorphous silica and largely crystalline hafnia", "design": {"dopant": "Pm", "codopant": null, "share": 50}, "added_cations_1e14_per_cm2": {"Pm": 7.26}, "method": "Learned potentials made this structure. NEP89 quenched the two films, and PET-MAD relaxed them, and then, with every mass set to 25 u, melted the middle of the stack at 5000 K, held it at 3200 K for 4.5 ps, cooled it to 1400 K in 9 ps and then to 100 K, and relaxed it. r²SCAN in our DFT code at 500 eV (PAW, Γ point, dipole correction) then relaxed it for up to 12 steps, towards 0.12 eV/Å. Atoms tagged 0 stayed where the potentials put them, and those tagged 2 moved as one body. The undoped stacks' and crystalline oxides' values were calculated beforehand in our DFT code, with the same PAW files. A threshold shift is the vacuum step of a blank, which is the same stack with a layer of HfO₂, less this stack's. The learned potential is poor for open 4f shells, so it melted La in place of Pm, and only the DFT relaxation tells the two apart. There Pm is trivalent, with its 4f electrons held in the core, so their levels are left out of the gap.", "check_against_measurements": "This method missed its check: for six elements, differences between mean shifts were 0.32 V off, where 0.25 was allowed and predicting no change gives 0.44. That supports a large change's direction, and not its size. The other quantities are unchecked. No measured shift was compared for Pm.", "limits": "There is no silicon channel, gate metal or fixed charge, and the layer was put at the interface by hand. The potentials have no explicit long-range electrostatics. PET-MAD's energies favour large dipoles more than r²SCAN's do, so it probably exaggerates differences between layers. The slab's free faces can set its gap. The melt's height is fixed by an assumed volume for each oxide, which the added thickness mostly repeats.", "note": "This is one small glass. Its step scatters from glass to glass by 0.6 to 1.2 V, depending on the layer, so only the mean of many is a prediction. A state's shares are as our DFT code divides it among the atoms, and another division would give other shares.", "caution": "Some of these results are doubtful; see the notes after them.", "zero_of_the_shifts": "The blank only adds HfO₂ to HfO₂, which should shift nothing, yet its vacuum step lies 0.26 ± 0.05 V from that of the stack with no layer, for an unknown cause. So the zero of these shifts is unsure by about that much, and those from the blank were mostly more negative than the measured ones.", "threshold_shift_of_all_cells_V": {"mean": -0.532, "standard_error": 0.08, "cells": 127, "mean_from_the_stack_with_no_layer": -0.267}, "r2SCAN": {"vacuum_step_hafnia_less_silica_eV": -0.448, "slab_gap_eV": 3.92, "highest_filled_state_shares": {"O": 0.95, "Si": 0.0, "Hf": 0.05, "Pm": 0.0}, "lowest_empty_state_shares": {"O": 0.39, "Si": 0.0, "Hf": 0.43, "Pm": 0.18}, "threshold_shift_V": -1.555, "largest_force_left_eV_per_angstrom": 0.321, "dopants": {"Pm": {"effective_coordination_number": 5.39, "oxygen_bond_angstrom": 2.363, "share_of_its_oxygens_on_Si": 0.51, "share_of_its_oxygens_on_Hf": 0.66}}, "Si_O_Si_bridges": 38, "oxygens_on_one_Si": 20, "O_O_bonds": 0}, "structure_from_the_learned_potentials": {"cell_angstrom": [10.5, 10.5, 30.0], "elements": "O O Si O Si Si Si O O O O Si O O O O O O O Si O Si O Si O Si Si O O Si O Si O O O O O Si O O Si O Si Si O O Si O O O O Si Si O O O Si O Si O O O O O O O O Si O Si Si O Hf O O Hf O Hf O O Hf O Hf O O O O O Hf Hf O O Hf O O O O Hf O O Hf O O O O O O O Hf Hf O O O O Hf O Hf O Hf Hf O O Hf Hf Hf O O Hf O O Hf O Hf O O O O Hf O Hf O O O O Pm Pm O Pm Pm O O O Pm O O O O O Pm O O O Pm Pm", "tags": "01110001101101101001010101101101101111000100010111111011000110001001110122111111122221211221121121211211112212212122222112221121222221112211212111111111111111111111", "positions_angstrom": [[1.367, 3.552, 9.21], [1.413, 5.019, 11.47], [6.947, 4.797, 9.769], [6.184, 5.635, 10.914], [2.68, 0.043, 7.415], [1.785, 3.06, 7.714], [7.221, 2.867, 6.099], [9.87, 8.892, 14.296], [8.833, 9.06, 11.108], [1.906, 1.447, 7.647], [6.273, 9.909, 11.65], [3.975, 8.163, 12.45], [5.672, 4.278, 8.802], [1.136, 9.698, 21.177], [5.349, 7.299, 12.483], [3.459, 10.0, 8.761], [3.213, 2.368, 13.752], [0.466, 3.497, 6.789], [2.461, 7.602, 8.741], [8.284, 1.722, 14.347], [6.526, 1.433, 5.698], [2.661, 7.966, 17.79], [8.234, 2.994, 7.451], [7.647, 10.037, 10.679], [9.153, 5.465, 6.721], [9.699, 4.016, 17.387], [6.59, 0.925, 12.273], [6.089, 9.77, 6.932], [7.766, 1.126, 11.125], [4.624, 3.108, 13.569], [8.081, 5.749, 9.039], [10.478, 8.924, 11.062], [2.428, 2.549, 11.252], [5.876, 3.805, 6.312], [9.796, 1.159, 14.468], [0.28, 7.405, 11.58], [0.164, 4.821, 18.408], [1.276, 3.529, 10.816], [10.291, 7.312, 8.034], [7.688, 7.738, 7.509], [4.943, 3.433, 7.622], [4.159, 9.492, 13.338], [8.811, 6.591, 7.842], [9.366, 3.856, 6.569], [3.839, 0.305, 6.267], [3.657, 8.6, 10.9], [5.399, 0.698, 6.664], [5.232, 3.311, 15.067], [10.309, 2.964, 11.376], [9.452, 5.218, 12.3], [4.816, 6.946, 15.213], [0.428, 5.979, 12.36], [8.955, 3.726, 11.876], [5.242, 8.067, 8.722], [7.827, 3.756, 10.697], [8.182, 4.042, 17.906], [3.756, 8.474, 9.293], [8.5, 3.417, 5.179], [6.584, 8.789, 8.099], [4.687, 4.59, 12.846], [0.861, 5.945, 13.947], [1.533, 9.385, 7.118], [3.312, 3.668, 7.412], [7.314, 9.8, 9.148], [5.458, 2.032, 12.532], [0.505, 9.265, 9.511], [5.182, 1.82, 7.854], [0.15, 10.231, 14.697], [8.382, 2.994, 13.29], [5.847, 5.72, 12.492], [1.046, 8.33, 8.297], [0.649, 10.068, 11.908], [8.531, 9.678, 23.286], [5.033, 0.613, 24.814], [2.832, 7.222, 13.03], [10.429, 1.116, 20.911], [8.585, 0.246, 21.24], [3.903, 3.371, 16.933], [2.031, 1.538, 20.458], [5.188, 9.555, 21.208], [6.732, 10.457, 20.336], [10.279, 5.545, 23.005], [1.527, 4.426, 23.29], [3.281, 0.29, 23.002], [3.28, 5.537, 22.996], [5.6, 9.941, 15.717], [10.281, 0.295, 22.994], [4.81, 1.604, 17.28], [10.329, 4.739, 20.354], [6.781, 7.013, 24.387], [1.529, 0.612, 24.815], [5.536, 4.457, 17.702], [9.56, 0.668, 17.502], [1.526, 3.054, 24.765], [6.216, 9.565, 18.547], [10.247, 2.513, 17.058], [5.026, 3.055, 24.768], [2.997, 6.457, 14.878], [3.279, 3.011, 22.808], [10.331, 0.056, 19.176], [6.487, 0.575, 17.066], [8.528, 5.865, 24.821], [2.039, 7.594, 16.294], [9.639, 2.764, 20.152], [8.179, 9.821, 16.792], [7.765, 1.19, 18.639], [10.28, 8.268, 22.808], [6.78, 8.266, 22.804], [7.094, 6.809, 21.068], [10.281, 7.015, 24.393], [5.03, 5.864, 24.81], [4.967, 4.205, 20.917], [10.281, 3.019, 22.807], [9.579, 7.915, 18.128], [3.281, 7.01, 24.383], [3.28, 8.263, 22.8], [10.282, 1.762, 24.388], [6.782, 0.294, 22.997], [6.781, 1.76, 24.392], [3.212, 3.123, 20.644], [8.045, 8.418, 20.212], [8.532, 0.612, 24.814], [1.53, 9.677, 23.286], [3.281, 1.76, 24.393], [10.376, 8.441, 19.977], [1.639, 8.141, 19.025], [8.53, 8.307, 24.76], [4.811, 5.62, 19.253], [5.03, 8.305, 24.758], [8.532, 3.054, 24.762], [5.03, 4.422, 23.29], [6.781, 5.541, 22.998], [8.531, 4.429, 23.292], [10.361, 6.657, 20.596], [2.817, 4.647, 15.66], [9.7, 4.759, 15.922], [1.532, 8.305, 24.759], [5.032, 9.676, 23.286], [2.379, 2.153, 16.404], [7.601, 8.08, 18.056], [1.532, 5.864, 24.816], [3.714, 6.82, 18.186], [6.775, 3.015, 22.811], [5.485, 1.508, 20.23], [6.53, 8.352, 14.44], [7.13, 3.193, 19.853], [6.968, 5.74, 13.628], [2.649, 0.527, 12.032], [10.103, 7.207, 15.881], [3.346, 9.428, 17.748], [5.2, 6.753, 20.89], [1.635, 4.289, 21.143], [7.019, 4.778, 15.871], [7.652, 7.124, 16.25], [6.799, 6.407, 19.014], [1.601, 0.21, 14.181], [7.334, 0.579, 13.677], [0.383, 10.163, 16.331], [3.235, 9.957, 20.119], [7.683, 1.986, 15.819], [8.314, 4.987, 21.112], [3.318, 3.967, 18.832], [1.139, 3.158, 14.868], [3.346, 0.116, 15.757]]}, "structure_after_r2SCAN": {"cell_angstrom": [10.5, 10.5, 30.0], "elements": "O O Si O Si Si Si O O O O Si O O O O O O O Si O Si O Si O Si Si O O Si O Si O O O O O Si O O Si O Si Si O O Si O O O O Si Si O O O Si O Si O O O O O O O O Si O Si Si O Hf O O Hf O Hf O O Hf O Hf O O O O O Hf Hf O O Hf O O O O Hf O O Hf O O O O O O O Hf Hf O O O O Hf O Hf O Hf Hf O O Hf Hf Hf O O Hf O O Hf O Hf O O O O Hf O Hf O O O O Pm Pm O Pm Pm O O O Pm O O O O O Pm O O O Pm Pm", "tags": "01110001101101101001010101101101101111000100010111111011000110001001110122111111122221211221121121211211112212212122222112221121222221112211212111111111111111111111", "positions_angstrom": [[1.367, 3.552, 9.21], [1.413, 5.109, 11.38], [6.915, 4.85, 9.768], [6.136, 5.766, 10.83], [2.68, 0.043, 7.415], [1.785, 3.06, 7.714], [7.221, 2.867, 6.099], [10.172, 8.997, 14.182], [8.92, 9.154, 11.14], [1.906, 1.447, 7.647], [6.374, 10.0, 11.679], [4.024, 8.233, 12.418], [5.672, 4.278, 8.802], [1.504, 9.747, 20.883], [5.441, 7.433, 12.418], [3.459, 10.0, 8.761], [3.554, 2.284, 13.742], [0.466, 3.497, 6.789], [2.461, 7.602, 8.741], [8.468, 1.854, 14.263], [6.526, 1.433, 5.698], [2.857, 7.93, 17.651], [8.234, 2.994, 7.451], [7.716, 10.078, 10.659], [9.153, 5.465, 6.721], [9.979, 4.159, 17.162], [6.755, 1.038, 12.207], [6.089, 9.77, 6.932], [7.882, 1.178, 11.011], [4.859, 3.187, 13.489], [8.081, 5.749, 9.039], [10.564, 9.023, 11.082], [2.301, 2.621, 11.443], [5.876, 3.805, 6.312], [9.98, 1.285, 14.256], [0.369, 7.506, 11.553], [0.507, 4.954, 18.129], [1.234, 3.591, 10.818], [10.291, 7.312, 8.034], [7.688, 7.738, 7.509], [4.943, 3.433, 7.622], [4.137, 9.554, 13.323], [8.811, 6.591, 7.842], [9.366, 3.856, 6.569], [3.839, 0.305, 6.267], [3.699, 8.717, 10.884], [5.399, 0.698, 6.664], [5.563, 3.454, 14.924], [10.233, 3.101, 11.278], [9.475, 5.386, 12.229], [4.817, 7.07, 15.076], [0.482, 6.079, 12.303], [8.954, 3.896, 11.864], [5.242, 8.067, 8.722], [7.751, 3.855, 10.764], [8.491, 4.098, 17.764], [3.756, 8.474, 9.293], [8.5, 3.417, 5.179], [6.584, 8.789, 8.099], [4.729, 4.676, 12.77], [0.936, 6.074, 13.871], [1.533, 9.385, 7.118], [3.312, 3.668, 7.412], [7.314, 9.8, 9.148], [5.676, 2.203, 12.378], [0.505, 9.265, 9.511], [5.182, 1.82, 7.854], [0.357, 10.38, 14.568], [8.455, 3.174, 13.287], [5.872, 5.825, 12.426], [1.046, 8.33, 8.297], [0.828, 10.162, 11.855], [8.943, 9.723, 22.967], [5.445, 0.658, 24.494], [2.94, 7.185, 12.885], [10.843, 1.22, 20.643], [8.97, 0.312, 20.966], [4.196, 3.459, 16.759], [2.408, 1.551, 20.172], [5.509, 9.657, 20.909], [7.08, 10.525, 20.101], [10.69, 5.59, 22.686], [1.938, 4.471, 22.971], [3.693, 0.335, 22.683], [3.691, 5.582, 22.676], [5.787, 9.995, 15.562], [10.693, 0.34, 22.675], [5.045, 1.667, 17.062], [10.717, 4.798, 20.088], [7.193, 7.058, 24.068], [1.941, 0.657, 24.496], [5.878, 4.555, 17.469], [9.792, 0.861, 17.359], [1.938, 3.099, 24.446], [6.443, 9.658, 18.318], [10.54, 2.673, 16.762], [5.438, 3.1, 24.449], [3.043, 6.44, 14.743], [3.69, 3.056, 22.489], [10.621, 0.109, 18.933], [6.706, 0.639, 16.861], [8.94, 5.91, 24.502], [2.111, 7.52, 16.226], [10.048, 2.829, 19.793], [8.456, 9.987, 16.647], [7.915, 1.29, 18.546], [10.691, 8.313, 22.489], [7.192, 8.312, 22.485], [7.621, 6.838, 20.744], [10.692, 7.06, 24.074], [5.442, 5.909, 24.491], [5.456, 4.303, 20.664], [10.693, 3.064, 22.488], [9.866, 8.036, 17.853], [3.693, 7.055, 24.064], [3.692, 8.308, 22.48], [10.694, 1.807, 24.069], [7.194, 0.339, 22.678], [7.193, 1.805, 24.073], [3.871, 2.933, 20.356], [8.262, 8.648, 19.906], [8.943, 0.657, 24.495], [1.942, 9.722, 22.967], [3.692, 1.805, 24.074], [10.645, 8.509, 19.744], [1.913, 7.994, 18.961], [8.942, 8.352, 24.441], [5.183, 5.707, 19.052], [5.441, 8.35, 24.438], [8.944, 3.099, 24.443], [5.442, 4.467, 22.97], [7.193, 5.586, 22.679], [8.942, 4.474, 22.973], [10.084, 6.726, 20.274], [3.013, 4.591, 15.431], [9.798, 4.927, 15.726], [1.944, 8.35, 24.44], [5.443, 9.721, 22.967], [2.674, 2.163, 16.373], [7.883, 8.212, 17.813], [1.944, 5.909, 24.497], [4.035, 6.892, 17.989], [7.187, 3.06, 22.492], [5.46, 1.64, 20.029], [6.545, 8.296, 14.352], [7.481, 3.293, 19.645], [7.01, 5.837, 13.542], [2.801, 0.595, 12.027], [10.263, 7.279, 15.676], [3.427, 9.45, 17.563], [5.709, 6.845, 20.626], [1.994, 4.362, 20.855], [7.342, 4.835, 15.733], [7.851, 7.239, 15.993], [7.23, 6.461, 18.738], [1.801, 0.481, 14.104], [7.49, 0.733, 13.615], [0.614, 10.398, 16.189], [3.543, 10.001, 19.875], [7.951, 2.096, 15.765], [8.668, 4.836, 20.862], [3.736, 4.021, 18.665], [1.471, 2.954, 14.778], [3.577, 0.199, 15.668]]}, "notes_on_the_results": {"known_limit": "Where our DFT code holds a lanthanide's 4f shell in the core, it uses pslibrary's PAW files with an added f projector. That projector was set by agreement with VASP, so a repeat in VASP isn't wholly independent. "}, "run_times": ["melt and quench of 2 cells with the learned potential PET-MAD, 64 runs (164 atoms): 2,072 to 5,028 s each on 4 vCPUs (AMD EPYC, Intel Xeon).", "r²SCAN relaxation in our DFT code, 128 runs (164 atoms): 156 to 1,005 s each on 16 vCPUs (AMD EPYC, Intel Xeon).", "HSE06 single point in our DFT code, 4 runs (164 atoms): 430 to 716 s each on 16 vCPUs (AMD EPYC, Intel Xeon)."]}